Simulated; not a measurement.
{"formula": "NbNi4Pt", "space_group": "F-43m", "property": "plasma frequency and Fermi velocity", "method": {"name": "r²SCAN", "program": "The DFT code and BoltzTraP2 26.3.1", "known_error": "In our tests on 28 metals, its plasma frequencies missed the measured ones by 13% in the median and were mostly too high, most of all in the magnets Fe and FeSn, at 1.7 and 2.6 times the measured."}, "notes": ["BoltzTraP2 interpolated the bands from 104 irreducible k-points. The sums over the Fermi surface are at 300 K, without spin–orbit coupling. The plasma frequency is Drude's, unscreened. All electrons are taken to have one mean free path λ, which isn't calculated. Correlations that make electrons heavier are left out.", "These are the figures of the magnetic order that is given, and can change much with that order."], "caution": "The crystal's structure or ground state is in some doubt; see the notes after the results.", "values": {"plasma_frequency_eV": 3.23, "rms_fermi_velocity_1e5_m_per_s": 3.1, "resistivity_times_mean_free_path_1e-16_ohm_m2": 15.2, "spin_polarisation_of_current_percent": -25}, "structure": {"cell": {"a": 6.633}, "sites": [["Nb", "4a", 0, 0, 0], ["Ni", "16e", 0.6248, 0.6248, 0.6248], ["Pt", "4c", 0.25, 0.25, 0.25]], "relaxed_in": "r²SCAN", "starting_structure": "a calculated one from the Alexandria database"}, "ground_state": {"method": "r²SCAN", "program": "dft", "energy_above_hull_meV_per_atom": 0, "magnetic_order": "ferromagnetic"}, "notes_on_the_results": {"notes": ["The mean plasma frequency is 1.97 eV for the majority spin and 2.56 eV for the minority spin, which add in squares. In these sums the two spins have 0.20 and 0.30 states per eV and atom, with root-mean-square velocities of 2.99 and 3.17 × 10⁵ m/s. With one relaxation time, the current's spin polarisation is 25%, in favour of the minority spin.", "The remaining notes are on the crystal's structure and ground state.", "DFT often gives a metal weak moments that the real one lacks, so this one's may not be real."]}, "run_times": {"this_property": ["r²SCAN single point with band energies, 2 runs (6 atoms, 12×12×12 k-mesh, spin-polarised): 21 s (bands at 45 k-points) and 32 s (bands at 104 k-points) on 4 vCPUs (AMD EPYC).", "r²SCAN single point with band energies (6 atoms, 12×12×12 k-mesh, bands at 320 k-points, spin-polarised): 23 s on 16 vCPUs (AMD EPYC).", "BoltzTraP2, band interpolation and Boltzmann transport, 2 runs (6 atoms, 13 bands): 7 s (45 irreducible k-points) and 7 s (104 irreducible k-points) on 4 vCPUs (AMD EPYC).", "Together these used 11 vCPU-minutes."]}}